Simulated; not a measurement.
{"formula": "Au2HfAl", "space_group": "Fm-3m", "property": "vacancy", "of": {"defect": "Hf vacancy", "charge": 0}, "method": {"name": "r²SCAN supercell, relaxed in a fixed cell", "program": "dft", "known_error": "In 25 pure metals the vacancy's energy was 0.3 eV from the measured one on average and up to 1.1 eV off; no alloy or metallic compound was checked, and of magnetic compounds only two oxides, whose O vacancies were 0.3 and 0.9 eV too high."}, "notes": ["The values leave out spin–orbit coupling."], "structure": {"cell": {"a": 6.573}, "sites": [["Au", "8c", 0.25, 0.25, 0.25], ["Hf", "4a", 0, 0, 0], ["Al", "4b", 0.5, 0.5, 0.5]], "relaxed_in": "r²SCAN", "starting_structure": "a calculated one from the Materials Project"}, "values": {"formation_energy_with_its_atom_put_in_its_element_eV": null, "element_as": null, "change_of_net_moment_muB": null}, "ground_state": {"method": "r²SCAN", "program": "dft", "energy_above_hull_meV_per_atom": 51, "magnetic_order": "none"}, "notes_on_the_results": {"notes": ["Its energy isn't settled. One Au lies 7.2 Å away, about as far as the supercell reaches, yet its bond to one Hf, which is 4.6 Å from the defect, goes from 2.85 to 3.15 Å. So the distortion may be that of the defect and its copies together, and a lone one's may differ. In a supercell of 48 atoms that repeats every 9.3 Å, the calculation gave 1.00 eV for the vacancy, against hcp Hf (space group P6_3/mmc). A lone vacancy's energy in this crystal may be very different, so nothing here counts as a value. A learned potential (PET-OMat) gave DFT its first guess."]}, "run_times": {"this_property": ["The learned potential PET-OMat, relaxations of a supercell with a vacancy (47 atoms, 1 defect position): 38 s on 16 vCPUs (AMD EPYC).", "r²SCAN relaxation in a fixed cell, 3 runs (18 k-points): from 29 s (47 atoms, 6 steps) to 54 s (48 atoms, 5 steps) on 16 vCPUs (AMD EPYC), summing to 2.2 min.", "r²SCAN single point, 2 runs: 19 s (4 atoms, 2,304 k-points) and 20 s (47 atoms, 18 k-points) on 16 vCPUs (AMD EPYC).", "r²SCAN single point (4 atoms, 6×6×6 k-mesh): 2 s on 4 vCPUs (Intel Xeon 6975P-C).", "r²SCAN relaxation in a fixed cell (47 atoms, 18 k-points, 7 steps): 50 s on 16 vCPUs (AMD EPYC).", "r²SCAN single point, 2 runs (47 atoms, 192 k-points): 88 s to 3.0 min each on 16 vCPUs (AMD EPYC).", "Together these used 2.3 vCPU-hours.", "Its runs, timed or not, include those on the perfect crystal, but not any shared ones behind its element's energy."]}}